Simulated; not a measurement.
{"formula": "MoRh6Pd", "space_group": "P4/mmm", "property": "relaxed structure and formation energy", "method": {"name": "r²SCAN", "program": "dft", "known_error": "On alloys and other crystals with few anions or none in our tests, it missed measured formation enthalpies by 0.05 eV per atom and volumes by 1.5% on average. Its competing phases and elements may have used any of our builds. Put on one zero, their energies agreed within 0.13 meV per atom in nine of ten, but about one magnetic run in fifty ended in another state."}, "notes": ["A learned potential took the relaxation's first steps, and DFT finished it. No distortion of lower symmetry was looked for, except any that an order of spins or orbitals brings, so the crystal may be unstable against one.", "The hull is built from a list of measured and predicted phases of these elements, in the same method. Most of those were relaxed by a learned potential and then loosely by DFT, which in a few left the potential's cell as it was.", "In our tests the cohesive energies of 22 transition metals missed by 0.4 eV per atom on average, and a compound carries its elements' errors in proportion.", "The states at the Fermi level are averaged over about 0.1 eV.", "A label such as Rh1 counts that element's sites, in the structure's order.", "The formation energy is relative to bcc Mo, fcc Rh and fcc Pd (ferromagnetic in r²SCAN, unlike the real metal; the moments lower that metal by about 10 meV per Pd atom).", "Our list of phases has no other structure of this formula, so none was compared."], "structure": {"cell": {"a": 3.834, "c": 7.638}, "sites": [["Mo", "1a", 0, 0, 0], ["Rh", "1c", 0.5, 0.5, 0], ["Rh", "1d", 0.5, 0.5, 0.5], ["Rh", "4i", 0, 0.5, 0.2424], ["Pd", "1b", 0, 0, 0.5]], "relaxed_in": "r²SCAN", "before_relaxation": {"source": "a calculated one from the Alexandria database", "space_group": "P4/mmm", "cell": {"a": 3.87, "c": 7.719}, "sites": [["Mo", "1a", 0, 0, 0], ["Rh", "1c", 0.5, 0.5, 0], ["Rh", "1d", 0.5, 0.5, 0.5], ["Rh", "4i", 0, 0.5, 0.2427], ["Pd", "1b", 0, 0, 0.5]]}}, "values": {"formation_energy_eV_per_atom": -0.111, "energy_above_hull_meV_per_atom": 33, "cohesive_energy_eV_per_atom": 5.41, "band_gap_eV": 0.0, "states_at_fermi_level_per_eV_per_atom": 0.95, "unenhanced_sommerfeld_coefficient_mJ_per_K2_per_mol_of_atoms": 2.23, "density_g_per_cm3": 12.12, "volume_Å3_per_atom": 14.04, "magnetic_order": "none", "dimensions_of_bonding": 3, "is_polar": false, "nearest_neighbours_Å": {"Mo–Rh": 2.67, "Rh–Rh": 2.67, "Rh–Pd": 2.71}, "neighbours": {"Mo": "12 Rh (8 at 2.67 and 4 at 2.71 Å) [cuboctahedron]", "Rh1": "8 Rh at 2.67 Å and 4 Mo at 2.71 Å [cuboctahedron]", "Rh2": "4 Pd at 2.71 Å and 8 Rh at 2.75 Å [cuboctahedron]", "Rh3": "2 Mo at 2.67 Å, 8 Rh (2 at 2.67, 4 at 2.71 and 2 at 2.75 Å) and 2 Pd at 2.75 Å [cuboctahedron]", "Pd": "12 Rh (4 at 2.71 and 8 at 2.75 Å) [cuboctahedron]"}, "shortest_distances_of_other_pairs_Å": {"Mo–Pd": 3.82, "Mo–Mo": 3.83, "Pd–Pd": 3.83}, "lowest_mixture_of_other_formulas": [{"formula": "MoRh8", "space_group": "I4/mmm", "share_of_atoms": 0.675, "formation_energy_eV_per_atom": -0.137, "structure_is_from": "OQMD"}, {"formula": "MoRh3", "space_group": "P6_3/mmc", "share_of_atoms": 0.2, "formation_energy_eV_per_atom": -0.262, "structure_is_from": "the Materials Project"}, {"formula": "Pd", "share_of_atoms": 0.125}], "energy_above_that_mixture_meV_per_atom": 33}, "notes_on_the_results": {"notes": ["No lower state came from starting with parallel or opposed spins."]}, "run_times": {"relaxation_and_ground_state": ["The learned potential PET-MAD, first guess at the structure, which DFT may not use (8 atoms): 13 s on 4 vCPUs (Intel Xeon).", "r²SCAN single point, 21 runs: from 9 s (8 atoms, 294 k-points, light settings) to 38 s (16 atoms, 196 k-points, spin-polarised, light settings) on 4 vCPUs (AMD EPYC), summing to 5.4 min.", "r²SCAN relaxation (8 atoms, 384 k-points, 5 steps): 17 s on 4 vCPUs (AMD EPYC).", "r²SCAN relaxation (8 atoms, 810 k-points, 4 steps): 8 s on 16 vCPUs (AMD EPYC).", "r²SCAN single point with band energies (8 atoms, 384 k-points, bands at 175 k-points): 17 s on 4 vCPUs (AMD EPYC).", "Together these used 27 vCPU-minutes."]}}